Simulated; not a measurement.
{"formula": "Ni5RuRh6", "space_group": "Cmmm", "property": "magnetic ground state among collinear orders", "method": {"name": "r²SCAN", "program": "dft", "known_error": "On metals of V to Ni other than oxides and halides in our tests, it told rightly whether a magnet has a net moment or is an antiferromagnet in 82 of 96, made strong magnets' net moments 14% too large on average, and gave moments to 13 of 22 that have no magnetic order. Its competing phases and elements may have used any of our builds. Put on one zero, their energies agreed within 0.13 meV per atom in nine of ten, but about one magnetic run in fifty ended in another state."}, "notes": ["The moments are spins alone, and a site's is that within a sphere whose radius is about 0.4 of its atom's shortest bond.", "A label such as Ni1 counts that element's sites, in the structure's order.", "Moments that are too large can reverse the polarisation's sign, as they do in iron.", "In our tests r²SCAN made most magnetic metals' net moments too large, a few by over half. A weak moment can be several times too large, and even a large one may not be real."], "caution": "Some of these results are doubtful; see the notes after them.", "values": {"magnetic_order": "ferromagnetic", "kind_of_order_is_decided_in_this_method": true, "net_moment_μB_per_formula_unit": 8.09, "magnetisation_T": 0.62, "site_moments_μB": {"Ni1": 0.92, "Ni2": 0.91, "Ni3": 0.85, "Ru": 0.66, "Rh1": 0.55, "Rh2": 0.58}, "spin_polarisation_at_fermi_level_percent": -30, "list_of_orders": [{"order": "parallel spins", "energy_meV_per_magnetic_atom": 0}, {"order": "spins opposed in none of the Ni2–Rh1 pairs at 2.58 Å, none of the Ni1–Rh1 pairs at 2.59 Å, 1/3 of the Ni2–Rh2 pairs at 2.60 Å, none of the Ni1–Ni2 pairs at 2.62 Å and none of the Ni1–Ru pairs at 3.64 Å (0.9 μB on Ru and 0.3 μB on Rh)", "energy_meV_per_magnetic_atom": 20}, {"order": "spins opposed in all of the Ni2–Rh1 pairs at 2.58 Å, none of the Ni1–Rh1 pairs at 2.59 Å, all of the Ni1–Ni2 pairs at 2.62 Å and none of the Ni1–Ru pairs at 3.64 Å (0.5 to 0.8 μB on Ni, 0.8 μB on Ru and 0.3 μB on only 1/3 of the Rh)", "energy_meV_per_magnetic_atom": 22}]}, "structure": {"cell": {"a": 3.724, "b": 11.171, "c": 7.27}, "sites": [["Ni", "2a", 0, 0, 0], ["Ni", "4i", 0, 0.3352, 0], ["Ni", "4j", 0, 0.3328, 0.5], ["Ru", "2d", 0, 0, 0.5], ["Rh", "4l", 0, 0.5, 0.2485], ["Rh", "8n", 0, 0.168, 0.2486]], "relaxed_in": "r²SCAN", "starting_structure": "a calculated one from the Alexandria database"}, "ground_state": {"method": "r²SCAN", "program": "dft", "energy_above_hull_meV_per_atom": 50}, "notes_on_the_results": {"notes": ["By their coarse meshes of k-points, the list's energies can be several meV off.", "The polarisation is averaged over about 0.1 eV, and is negative since it favours the minority spin.", "This is the lowest state found from 49 collinear starts. The list's distances and energies, per Ni or Ru or Rh atom, are from rougher runs with fewer k-points, on the structure relaxed from parallel spins. With the two compared states relaxed and with the full k-points, the best other state lies 19.7 meV per Ni or Ru or Rh atom higher. The list leaves out further states, from +27 up."]}}